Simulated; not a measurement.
{"step": "CHNH* → HCN* + H*", "face": "NiAl(100)", "about": "Part of a network of reactions for the thermal atomic layer deposition of NiAl on itself. The slab was cut from the crystal at rev-vdW-DF2's lattice (a = 2.881 Å), and is 8.6 Å thick, with its lowest 57% of atoms held and Al outermost. In rev-vdW-DF2 its surface energy is 26% above that of the lowest face that was tried, (110), at chemical potentials midway between those of the film's equilibria with its two neighbouring solids. In rev-vdW-DF2's tests of this slab with Cl, CO and an adatom, a finer k-mesh than the energies' moved an energy of adsorption by up to 0.02 eV (1.4%), a wider cell (where the site was the same) by 0.007 eV (0.4%), and more held layers by 0.03 eV (1.9%), where the percentages are of those energies' mean size.", "method": "Plane-wave PAW DFT in our DFT code. rev-vdW-DF2 made the structures and vibrations, from starts that learned potentials proposed, and r²SCAN+rVV10, optB88-vdW and RPBE are single points on those structures. optB88-vdW is close kin to rev-vdW-DF2, so their agreement shows little, and RPBE has no dispersion, so it binds large fragments too weakly. A star marks what is adsorbed. Each fragment is alone in its cell on a clean face, where a film that grows is crowded and rough. Energies are electronic, with no zero-point energy unless they say so. The slab is Al48Ni36, with its lowest 48 atoms held, in a cell of 1.00 nm² by 25 Å, with a dipole correction. Its k-mesh is 2×2 shifted for structures and 3×3 shifted for energies, which are extrapolated from a Gaussian smearing of 0.2 eV. Each energy had a search for lower electronic states. rev-vdW-DF2's also tested for a magnet, and the other methods have spin only where it found one. Wavenumbers are with the slab held still, so by the reduced mass the stretch of a bond to one of its atoms is too low, by up to about half where that atom is much the lighter. Reactants and products are each at their lowest found, and apart, from runs that aren't among those timed here. Atoms count as bonded within 1.22 times the sum of their covalent radii plus 0.1 Å, and hollows of different stacking aren't told apart.", "search": "The learned potential PET-MAD began 18 scans and 40 guesses with the bonds half made, and refined the lowest, which it also tried at 24 other places. Another learned potential climbed from 32 copies of the lowest tops. DFT tried 4 of the lowest paths, and a lower one may exist. Moves between sites and conformers are taken to be faster than the step. One calculator jumped between all these structures, which is the likely cause of any warning on its trajectory's energy.", "known_errors": ["Against 15 barriers of small molecules on Ru, Rh, Ir and NiAl, derived from measurements (three are those of functionals that match molecular beams, one of them RPBE), the mean absolute error was 0.41 eV (46% of the mean size) in rev-vdW-DF2, 0.50 (55%) in r²SCAN+rVV10, 0.35 (39%) in optB88-vdW and 0.16 (18%) in RPBE. On average rev-vdW-DF2 put the 7 from the gas 0.56 eV (77%) too low, the 5 splittings on the surface 0.29 eV (31%) too low and the 3 recombinations 0.28 eV (22%) too high. In rev-vdW-DF2, 29 differences between them of over 0.2 eV (0.87 on average) were 58% off, and 86% had the right sign. So rev-vdW-DF2 missed our pass mark (0.2 eV and 25%, with differences under 50% off and 85% right in sign). RPBE met it. Trends between faces are barely tested. No measured case had a halogen, a precursor or a large ligand, or was on Mo or a silicide.", "A random 162 steps were searched again on PET-MAD alone, about three times as hard and from another seed. In rev-vdW-DF2 its top was over 0.1 eV lower (about 14% of a typical barrier) in 24, and that much higher in 11. Only 10 of the lower ones were converged saddles that lead to the products, and those were at most 0.5 eV lower.", "As a test of the program alone, VASP made r²SCAN+rVV10 single points on the same structures for 1099 steps of smaller fragments without spin. Its barriers differed from our DFT code's by a mean 0.004 eV (0.6% of their mean size), and by at most 0.03."], "outcome": "The top is a saddle that was converged on DFT's forces, with a negative curvature along its mode. DFT relaxations from its two sides gave the structures before and after it. Those could stop at 0.05 eV/Å, so either may be a shelf and no true minimum.", "top_above_the_reactants_eV": {"rev-vdW-DF2": 2.07, "r²SCAN+rVV10": 2.25, "optB88-vdW": 2.05, "RPBE": 2.05, "range": "0.20 eV, 10% of their mean size (0.20 eV without RPBE)"}, "reaction_energy_eV": {"rev-vdW-DF2": 0.39, "r²SCAN+rVV10": 0.48, "optB88-vdW": 0.31, "RPBE": 0.5, "range": "0.19 eV, 45% of their mean size (0.17 eV without RPBE)", "signs": "agree"}, "rates": {"about": "By transition-state theory, at kT/h over the highest in free energy of the top and the two sides, with no tunnelling, diffusion or count of equivalent paths. Where two fragments meet, a constant is per site, and is to be multiplied by both coverages. The adsorbate's atoms vibrate harmonically on a rigid slab, with imaginary modes and those under 50 cm⁻¹ raised to that, which understates the entropy of what is loosely bound.", "°C": [200, 300, 400], "forward": {"rev-vdW-DF2_zero_point_change_to_the_top_eV": -0.2, "rev-vdW-DF2_prefactor_over_the_top_at_300_°C_per_s": "2.9e+13", "log10_rate_constant_per_s": {"rev-vdW-DF2": [-6.5, -3.0, -0.4], "r²SCAN+rVV10": [-8.5, -4.6, -1.8], "optB88-vdW": [-6.3, -2.8, -0.3], "RPBE": [-6.3, -2.7, -0.3], "range": [2.2, 1.9, 1.5], "range_without_RPBE": [2.2, 1.8, 1.5]}}, "backward": {"rev-vdW-DF2_zero_point_change_to_the_top_eV": -0.05, "rev-vdW-DF2_prefactor_over_the_top_at_300_°C_per_s": "1.6e+13", "log10_rate_constant_per_s": {"rev-vdW-DF2": [-4.2, -1.1, 1.1], "r²SCAN+rVV10": [-5.3, -2.0, 0.3], "optB88-vdW": [-4.9, -1.7, 0.5], "RPBE": [-2.8, 0.0, 2.0], "range": [2.5, 2.0, 1.7], "range_without_RPBE": [1.1, 0.9, 0.8]}}}, "in_rev-vdW-DF2": {"apart": {"CHNH*": "C to 2 Al; N to 2 Al", "HCN*": "C to 2 Al; N to 2 Al", "H*": "H to 1 Al"}, "along_the_path": {"before": {"eV_against_the_top_on_the_structures_mesh": -2.06, "parting_N3–H4_Å": 1.03, "bonded": "C to 2 Al; N to 2 Al"}, "top": {"eV_against_the_top_on_the_structures_mesh": 0.0, "parting_N3–H4_Å": 1.67, "bonded": "C to 2 Al; N to 1 Al; H to 1 Al"}, "after": {"eV_against_the_top_on_the_structures_mesh": -0.76, "parting_N3–H4_Å": 3.0, "bonded": "C to 2 Al; N to 2 Al; H to 1 Al"}}, "at_the_top": {"bonds_to_the_slab_Å": {"C1–Al(s)": [2.06, 2.18], "N3–Al(s)": [1.91], "H4–Al(s)": [1.69]}, "own_bonds_Å": {"C1–H2": 1.11, "C1–N3": 1.35}, "bader_charge_e": -2.28, "bader_charges_e": {"C1": -0.56, "H2": 0.02, "N3": -1.28, "H4": -0.45}, "work_function_eV": {"clean": 4.22, "with_it": 4.42}, "largest_move_of_a_slab_atom_Å": 0.25, "wavenumbers_cm-1": "912i 175 203 364 394 471 713 774 1127 1189 1389 2885", "structure_Å": "C1 0.00 0.00 1.55; H2 0.13 0.47 2.55; N3 -0.49 -1.26 1.54; H4 -2.15 -1.26 1.63; Al(s) -0.88 1.34 0.08; Al(s) 1.37 -0.10 0.02; Al(s) -0.29 -2.43 0.05; Al(s) -2.68 -0.98 0.05"}}, "run_times": ["a search for a fragment's poses with the learned potential PET-MAD (88 atoms): 135 s on 16 vCPUs (AMD EPYC).", "a search for a step's saddles with the learned potential PET-MAD (88 atoms): 694 s on 16 vCPUs (Intel Xeon).", "rev-vdW-DF2 search for a saddle and its ends in our DFT code, with the learned potential PET-MAD choosing the steps, 2 runs (88 atoms): 346 to 566 s each on 16 vCPUs (AMD EPYC).", "rev-vdW-DF2 relaxation of a slab in our DFT code (84 atoms): 53 s on 16 vCPUs (Intel Xeon).", "rev-vdW-DF2 single point on a slab in our DFT code, with a search for lower electronic states, 3 runs (84 to 88 atoms): 25 to 1,462 s each on 16 vCPUs (AMD EPYC, Intel Xeon).", "r²SCAN+rVV10 single point on a slab in our DFT code, with a search for lower electronic states, 2 runs (84 to 88 atoms): 108 to 214 s each on 16 vCPUs (AMD EPYC, Intel Xeon).", "optB88-vdW single point on a slab in our DFT code, with a search for lower electronic states, 2 runs (84 to 88 atoms): 37 to 53 s each on 16 vCPUs (AMD EPYC).", "RPBE single point on a slab in our DFT code, with a search for lower electronic states, 2 runs (84 to 88 atoms): 38 to 58 s each on 16 vCPUs (AMD EPYC, Intel Xeon).", "searches for saddles and their ends with a learned potential, and not DFT (88 atoms): 14 s on one shared H100.", "rev-vdW-DF2 force constants of an adsorbate by finite differences in our DFT code (88 atoms): 331 s on 16 vCPUs (AMD EPYC)."]}